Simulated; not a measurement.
{"formula": "Cs2CdH2Br6", "space_group": "C2/m", "property": "electric field gradients and quadrupole couplings", "method": {"name": "r²SCAN+rVV10", "program": "our DFT code", "known_error": "In our tests on 74 crystals, 83 quadrupole couplings of various elements lay typically 10% from the measured ones, and within 25% four times in five, though small ones can be far off."}, "notes": ["The gradients are for atoms at rest. Vzz is the tensor's principal value of largest size. A coupling is the size of eQVzz/h, for the isotope's tabulated quadrupole moment Q (Stone, IAEA, INDC(NDS)-0833, 2021). A site's number counts its element's sites in the structure's order.", "Our tests had no ²H.", "The remaining notes are on the crystal's structure and ground state.", "The gap of a halide in r²SCAN+rVV10 is typically 25 to 35% too narrow, by our tests."], "values": {"sites": {"Cs": {"Vzz_1e21_V_per_m2": 2.77, "asymmetry": 0.54, "isotope": "133Cs", "quadrupole_coupling_size_MHz": 0.23, "highest_NQR_line_MHz": 0.048}, "Cd": {"Vzz_1e21_V_per_m2": 13.3, "asymmetry": 0.04}, "H": {"Vzz_1e21_V_per_m2": 1.7, "asymmetry": 0.05, "isotope": "2H", "quadrupole_coupling_size_MHz": 0.118, "highest_NQR_line_MHz": 0.09}, "Br1": {"Vzz_1e21_V_per_m2": 59.3, "asymmetry": 0.17, "Vzz_axis": "towards a neighbouring H", "isotope": "79Br", "quadrupole_coupling_size_MHz": 442, "highest_NQR_line_MHz": 222}, "Br2": {"Vzz_1e21_V_per_m2": 16.5, "asymmetry": 0.19, "Vzz_axis": "towards a neighbouring Cd", "isotope": "79Br", "quadrupole_coupling_size_MHz": 123, "highest_NQR_line_MHz": 62.1}}}, "structure": {"cell": {"a": 12.586, "b": 7.837, "c": 8.865, "beta": 130.21}, "sites": [["Cs", "4i", 0.2402, 0, 0.7291], ["Cd", "2a", 0, 0, 0], ["H", "4i", 0.3721, 0, 0.2463], ["Br", "4i", 0.3032, 0, 0.3283], ["Br", "8j", 0.0147, 0.24, 0.7957]], "relaxed_in": "r²SCAN+rVV10", "starting_structure": "a calculated one from the Alexandria database"}, "ground_state": {"method": "r²SCAN+rVV10", "program": "our DFT code", "energy_above_hull_meV_per_atom": 54, "magnetic_order": "none"}, "repeats": [{"of": "a calculation of field gradients", "report": ["Electric field gradients at Br, by VASP in r²SCAN+rVV10, for the crystal at rest. Vzz is the tensor's principal value of largest size, in 10²¹ V/m², and η its asymmetry. C_Q is the size of eQVzz/h, for ⁷⁹Br, which has spin 3/2 and Q = +308.7 mb. Every atom is held where it was in our DFT code's calculation of the field gradients.", "Br1: Vzz = +58.6 towards a neighbouring H and η = 0.17, so ⁷⁹Br has C_Q = 437 MHz and its NQR line at 220 MHz.", "Br2: Vzz = +16.2 towards a neighbouring Cd and η = 0.19, so ⁷⁹Br has C_Q = 121 MHz and its NQR line at 61.0 MHz.", "Of these sites Br1 counts, since its gradient is the largest.", "Vzz at other sites: Cs +2.81, Cd +11.4, H +1.68.", "In our tests in r²SCAN, gradients of over 10²¹ V/m² differed between the two codes by 2.5% in the median, and by 14% or more at one site in ten.", "The number of sites follows from the structure, which the repeat holds, so it isn't checked."]}], "notes_on_the_results": {"notes": ["By Löwdin's projections, Br1's p orbital along the axis of Vzz holds 1.33 electrons, and the two across it 1.93 each on average; Br2's p orbital along the axis of Vzz holds 1.80 electrons, and the two across it 1.88 each on average. These counts move charge from anions to cations, so they compare only between sites with like neighbours, and to about 0.03 electron. In our tests such counts followed large changes of a gradient, but not always those of about 10%."]}, "run_times": {"this_property": ["Our DFT code, r²SCAN+rVV10 single point with electric field gradients (11 atoms, 5×5×5 k-mesh): 5 s on 16 vCPUs (AMD EPYC).", "Our DFT code, r²SCAN+rVV10 single point (11 atoms, 5×5×5 k-mesh): 7 s on 16 vCPUs (Intel Xeon).", "Together these used 3.2 vCPU-minutes."]}}